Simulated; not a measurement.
{"formula": "FeNbO4", "space_group": "C2/m", "property": "vacancy", "of": {"defect": "Nb vacancy", "charge": 0}, "method": {"name": "r²SCAN+U (U = 2.5 eV on Fe) supercell, relaxed in a fixed cell", "program": "dft", "known_error": ""}, "notes": ["It is in an antiferromagnetic supercell of 96 atoms that repeats every 10.2 Å.", "In the compound the chemical potential of Nb is at most its element's, and wherever it is lower, the vacancy costs less by as much.", "Only the neutral defect was calculated, though in a crystal with a gap a charged one may cost less.", "The remaining notes are on the crystal's structure and ground state.", "In our tests on oxides, the gap in r²SCAN with a U missed measured ones by 0.5 eV on average, and was about as often too wide as too narrow.", "r²SCAN+U can choose the wrong magnetic order, or give one to a crystal that really has none."], "values": {"formation_energy_with_its_atom_put_in_its_element_eV": 13.87, "element_as": "bcc Nb (space group Im-3m)", "change_of_net_moment_muB": 3.0}, "structure": {"cell": {"a": 12.549, "b": 3.838, "c": 6.694, "beta": 107.55}, "sites": [["Fe", "4i", 0.1985, 0, 0.3103], ["Nb", "4i", 0.1032, 0, 0.7279], ["O", "4i", 0.054, 0, 0.3657], ["O", "4i", 0.137, 0, 0.0091], ["O", "4i", 0.2568, 0, 0.6472], ["O", "4i", 0.3651, 0, 0.2988]], "relaxed_in": "r²SCAN+U (U = 2.5 eV on Fe)", "starting_structure": "a calculated one from the Materials Project"}, "ground_state": {"method": "r²SCAN+U", "program": "dft", "energy_above_hull_meV_per_atom": 0, "magnetic_order": "antiferromagnetic"}, "notes_on_the_results": {"notes": ["Relaxing moves the nearest atoms: 5 O by between 0.49 Å inwards and 0.34 Å outwards. That counts only the distance from the site, and the whole move is up to 1.82 Å. The distances that shorten by 0.4 Å or more, to under 3.6 Å, are 1 O–O from 2.90 to 1.20 Å, 1 Fe–O from 4.68 to 3.09 Å and 1 O–O from 4.67 to 3.15 Å.", "The crystal's gap in r²SCAN+U is 2.71 eV, and the vacancy leaves 1.0 empty states in it, about 0.9 eV above the valence band, and 2.0 empty states in it, about 2.1 eV above the valence band. Further empty levels lie down to about 0.1 eV under the conduction band.", "If Nb's charge in the crystal is +5, as was assumed, its vacancy leaves five holes. A U can hold them on single atoms, so relaxations were started with them on chosen atoms, and with none chosen. In the lowest, they go partly to 1 Fe at 3.2 Å from the empty site. The moment within that atom's sphere is 3.3 μB, against 3.9 in the crystal. Of the three starts, one ended in that state. The start on 2 Fe at 3.2 Å, 1 Fe at 3.4 Å and 2 Fe at 3.7 Å ended with them on no single atom with a U, 0.05 eV higher. The start on 2 Fe at 3.2 Å, 1 Fe at 3.4 Å, 1 Fe at 3.7 Å and 1 Fe at 5.3 Å ended with them on no single atom with a U, 0.05 eV higher. No start put a lone hole on a single anion. Other placements may be lower.", "A learned potential (PET-OMat) gave DFT its first guess. It also pushed the atoms around this vacancy to look for other minima, and the lowest that it reached in that way led DFT to the form that counts. Such a search can miss a still lower one. Five further starting structures for DFT had a new bond or two between the vacancy's anions, or one anion moved into the empty site. Those gave no clearly lower form. Also relaxed: the same site from a starting structure with an anion in the empty site, 1.31 eV higher (its largest move is O's 2.24 Å and its shortest new contact is O–O at 1.21 Å); the same site from a starting structure with an anion in the empty site, 2.16 eV higher (its largest move is O's 2.47 Å, its shortest new contact is O–O at 1.36 Å and its highest filled level lies about 0.4 eV above the valence band); the same site from a starting structure with bonded anions, 2.66 eV higher (its largest move is O's 1.44 Å, its shortest new contact is O–O at 1.30 Å and its highest filled level lies about 0.6 eV above the valence band)."]}, "run_times": {"this_property": ["The learned potential PET-OMat, relaxations of a supercell with a vacancy (95 atoms, 1 defect position): 1.8 min on 16 vCPUs (Intel Xeon).", "r²SCAN+U relaxation in a fixed cell, 20 runs (6 k-points, spin-polarised): from 84 s (96 atoms, 6 steps) to 13 min (95 atoms, 23 steps) on 16 vCPUs, summing to 2.4 h.", "r²SCAN+U single point, 3 runs (spin-polarised): from 5 s (24 atoms, 24 k-points) to 1.9 min (95 atoms, 18 k-points) on 16 vCPUs, summing to 2.3 min.", "Together these used 40 vCPU-hours.", "Its runs, timed or not, include those on the perfect crystal, but not any shared ones behind its element's energy."]}}